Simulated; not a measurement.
{"formula": "Ti2Ni2Cu2GaAl", "space_group": "P-4m2", "property": "plasma frequency and Fermi velocity", "method": {"name": "r²SCAN", "program": "The DFT code and BoltzTraP2 26.3.1", "known_error": "In our tests on 28 metals, its plasma frequencies missed the measured ones by 13% in the median and were mostly too high, most of all in the magnets Fe and FeSn, at 1.7 and 2.6 times the measured."}, "notes": ["BoltzTraP2 interpolated the bands from 189 irreducible k-points. The sums over the Fermi surface are at 300 K, without spin–orbit coupling. The plasma frequency is Drude's, unscreened. All electrons are taken to have one mean free path λ, which isn't calculated. Correlations that make electrons heavier are left out."], "values": {"plasma_frequency_eV": 3.19, "rms_fermi_velocity_1e5_m_per_s": 3.43, "resistivity_times_mean_free_path_1e-16_ohm_m2": 17.0, "lowest_plasma_frequency_eV": 3.19, "highest_plasma_frequency_eV": 3.2, "resistivity_times_mean_free_path_along_best_axis_1e-16_ohm_m2": 16.9, "resistivity_times_mean_free_path_along_worst_axis_1e-16_ohm_m2": 17.3}, "structure": {"cell": {"a": 4.171, "c": 5.904}, "sites": [["Ti", "1a", 0, 0, 0], ["Ti", "1c", 0.5, 0.5, 0.5], ["Ni", "2g", 0, 0.5, 0.2532], ["Cu", "2g", 0, 0.5, 0.7487], ["Ga", "1b", 0.5, 0.5, 0], ["Al", "1d", 0, 0, 0.5]], "relaxed_in": "r²SCAN", "starting_structure": "a calculated one from the Open Quantum Materials Database"}, "ground_state": {"method": "r²SCAN", "program": "dft", "energy_above_hull_meV_per_atom": 3, "magnetic_order": "none"}, "notes_on_the_results": {"notes": ["The plasma frequency is 3.19 eV in the ab plane and 3.20 along c, with a root mean square of 3.19. On their own k-mesh, these sums have 0.43 states per eV and atom at the Fermi level.", "The resistivity times λ is 16.9 × 10⁻¹⁶ Ω m² in the ab plane and 17.3 along c, with a harmonic mean of 17.0."]}, "run_times": {"this_property": ["r²SCAN single point with band energies, 2 runs (8 atoms, 490 k-points): 21 s (bands at 84 k-points) and 29 s (bands at 189 k-points) on 4 vCPUs (AMD EPYC).", "r²SCAN single point with band energies (8 atoms, 490 k-points, bands at 320 k-points): 17 s on 16 vCPUs (AMD EPYC).", "BoltzTraP2, band interpolation and Boltzmann transport, 2 runs (8 atoms, 6 bands): 4 s (84 irreducible k-points) and 4 s (189 irreducible k-points) on 4 vCPUs (AMD EPYC).", "Together these used 8.4 vCPU-minutes."]}}